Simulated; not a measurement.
{"property": "adsorption energy", "adsorbate": "N", "adsorbate_name": "nitrogen atom", "adsorbate_formula": "N", "surface": "bare bixbyite In₂O₃(111)", "series": ["Adsorption of single atoms on bare bixbyite In₂O₃(111), changing the element", "Adsorption of NHx on bare bixbyite In₂O₃(111), changing the number of H", "Adsorption of N on bare oxides, changing the oxide", "Adsorption of N on bixbyite In₂O₃(111), changing how the surface is ended"], "definition": "The energy of the slab with one adsorbate, less those of the relaxed clean slab and the free adsorbate, so that a negative one means binding. It has no zero-point, thermal or spin–orbit term.", "method": "Plane-wave PAW DFT, with a dipole correction and Gaussian smearing of 0.01 eV, extrapolated to none. r²SCAN+rVV10 relaxed the slabs at a cutoff of 570 eV with the Γ point. rev-vdW-DF2, RPBE-D3 and HSE06-D3 are self-consistent single points on those structures, at 510 eV. D3 is the dftd3 library's, with zero damping for RPBE and Becke–Johnson damping for HSE06. The free adsorbate is in a box, at Γ. The DFT code's cutoffs are the middle of a smooth edge, and its single points have its search for lower electronic states. Its runs with the adsorbate are spin-polarised, with the total moment held. This state may have a partly filled band, so it and the clean slab also had single points with a Γ-centred 3×3 mesh, with a free moment, which ended at 2.5 μB. Those raise its energy in r²SCAN+rVV10 by 0.30 eV (12% of the first value), and give the values here. The structures were relaxed on the first mesh, from which the levels, moments and other properties come too. The lowest few structures were ranked again on the denser mesh, which gives the other relaxed structures' energies.", "slab": "The slab was cut from the bulk crystal, with 3 trilayers, of which the lowest is held. Its back is bare and relaxed. Its cell has 72 O and 48 In, and one adsorbate on one side, which is 0.56 per nm².", "search": "The learned potential PET-MAD with D3 proposed poses from 64 starts and 8 further moves. DFT took a few steps in 20 trials, starting with 1 or 3 unpaired electrons, and went on to relax 5. The search didn't look for reactions with the surface or for sites beneath it, which may lie lower. Starts were put in contact, so a barrier may lie between the gas and a structure here.", "known_errors": "Against 25 measured energies of small molecules on bare MgO, TiO₂ and ZnO, r²SCAN+rVV10 passed our check. It missed them by 0.12 eV on average (20% of their mean), always binding too strongly, and changes between like cases by 0.08 eV (23%). The other methods' errors in the energies were 9% in rev-vdW-DF2, 17% in RPBE-D3, 24% in HSE06-D3 and 19% in ωB97M-V. None of those adsorbates was a radical or a reactive fragment, so this case counts as unchecked. In 76 adsorptions of molecules on silicon and, less often, its oxide and nitride, mostly weak ones, the mean differences from our values corrected to CCSD(T) were 8% (0.05 eV) for r²SCAN+rVV10, 10% for rev-vdW-DF2, 12% for ωB97M-V, 15% for RPBE-D3 and 17% for HSE06-D3. In 70 random cases, two searches that were at least as thorough as this one differed by over 0.05 eV in five (by up to 1.2 eV, or about 50%), and in a sixth only one of them found a minimum with the molecule whole. So a lower structure is missed in a few per cent or more. In 25 cases, 1.3 to 2 times the area moved the energy by 0.02 eV on average (1%), and 0.19 at most. In 27 cases on nine crystalline faces, a slab half as thick again moved it by 0.01 eV on average (1%) and 0.08 at most, but on rutile TiO₂(110) the thickness moved it by up to 0.3 eV (12%).", "doubts": ["Some of these results are doubtful; see the notes after them."], "adsorption_energy_eV": {"r²SCAN+rVV10": -2.29, "rev-vdW-DF2": -2.73, "RPBE-D3": -2.44, "HSE06-D3": null}, "why_null": {"HSE06-D3": "It was run only on the first mesh, which is too coarse for this state."}, "the_same_from_half_of_N2_eV": {"r²SCAN+rVV10": 2.5, "rev-vdW-DF2": 2.42, "RPBE-D3": 2.62, "HSE06-D3": null}, "energy_from_the_free_adsorbate_on_the_first_mesh_which_is_too_coarse_eV": {"r²SCAN+rVV10": -2.6, "rev-vdW-DF2": -3.04, "RPBE-D3": -2.74, "HSE06-D3": -2.57}, "in_r²SCAN+rVV10": {"geometry": {"about": "A bond here is a distance within 0.4 Å of the sum of two covalent radii, or 0.3 Å with H.", "binding": "It is bonded to 2 In and 1 O of the surface. Within the slab 2 In–O bonds opened.", "bonds_to_the_surface": {"adsorbate N to surface O (which had bonds to 3 In)": {"ang": [1.25], "bond_index_ICOBI": [1.77]}, "adsorbate N to surface In (which had bonds to 6 O)": {"ang": [2.44, 2.45], "bond_index_ICOBI": [0.28, 0.27]}}, "height_of_its_lowest_N_over_the_outermost_O_ang": 0.19, "largest_move_in_the_slab_but_for_H_ang": {"O": 1.19}, "shortest_distance_to_its_periodic_images_ang": 14.32}, "parts_of_the_energy_on_the_first_mesh_eV": {"straining_the_slab": 3.14, "joining_the_two_in_those_shapes": -5.74}, "rVV10's_term_within_the_whole_eV": -0.12, "bader_charges_e": {"net_on_the_adsorbate's_atoms": -0.13, "at_its_closest_bonds_before_and_after": {"surface O (which had bonds to 3 In)": [-1.24, -0.58], "surface In (which had bonds to 6 O)": [1.94, 1.92]}}, "shift_of_the_vacuum_level_on_adsorption_eV": -0.22, "moments_muB": {"free_adsorbate": 3.0, "clean_slab": 0.0, "slab_with_the_adsorbate": 3.0, "of_which_on_the_adsorbate_by_hirshfeld": 1.07, "largest_on_an_atom_of_the_slab": {"O": 0.63}}, "vibrations": {"about": "Harmonic and unscaled. The slab is fixed but for atoms bonded to the adsorbate (unless 6.5 or more times as heavy as their partner), so some modes are partly the slab's. The zero-point change is with all of it fixed. The adsorbed list has only modes with over 12% of their kinetic energy on the adsorbate. Modes against the surface are rough, and those under 100 cm⁻¹ aren't listed.", "adsorbed_per_cm": [1454], "change_of_zero_point_energy_on_adsorption_eV": 0.1}, "other_relaxed_structures": [{"binding": "It is bonded to 1 In and 1 O of the surface. Within the slab 1 In–O bond opened.", "closest_bonds": ["adsorbate N to surface O (which had bonds to 3 In), 1.26 Å", "adsorbate N to surface In (which had bonds to 5 O), 2.25 Å"], "energy_from_the_same_zero_eV": -2.25}, {"binding": "It has become NO (with O from the slab, bonded to the surface's In). Within the slab 3 In–O bonds opened.", "energy_from_the_same_zero_eV": -2.26}], "structure": {"about": "In Å, from the slab's nearest atom, with z along the outward normal.", "cell_ang": [[14.324, 0.0, 0.0], [-7.162, 12.405, 0.0], [0.0, 0.0, 25.0]], "adsorbate": ["N 0.03 1.19 -0.37"], "nearest_atoms_of_the_slab": ["O 0.00 0.00 0.00", "In 1.70 1.87 -2.02", "In -1.85 2.01 -1.70", "In -0.32 -1.19 -1.90", "O -0.12 2.78 -2.85", "O 1.47 -0.29 -2.57", "O -1.70 0.11 -2.80", "O -1.71 3.94 -0.85", "O 1.90 3.79 -1.18", "O -3.51 1.00 -0.83", "O 3.53 1.12 -1.30", "In 0.03 4.68 -1.79"]}}, "orbital_levels_from_the_vacuum_eV": {"about": "A thin slab's edges differ from a thick crystal's, and may be those of either face. An empty level within 1.2 eV of the vacuum is left out.", "r²SCAN+rVV10": {"clean_slab_over_the_whole_zone": {"highest_filled": -6.5, "lowest_empty": -5.09}, "free_adsorbate": {"highest_filled": -8.85, "lowest_empty": -3.11}, "with_the_adsorbate_on_the_mesh": {"highest_filled": -5.07, "lowest_empty": -5.03, "shares_of_those_on_the_adsorbate": [0.0, 0.0]}}, "HSE06": {"clean_slab_over_the_whole_zone": {"highest_filled": -7.18, "lowest_empty": -4.79}, "free_adsorbate": {"highest_filled": -9.79, "lowest_empty": -2.74}, "with_the_adsorbate_on_the_mesh": {"highest_filled": -4.88, "lowest_empty": -4.73, "shares_of_those_on_the_adsorbate": [0.0, 0.0]}}}, "notes_on_the_results": {"doubts": ["In HSE06, the DFT code gave the warning gap_may_close for the slab with the adsorbate.", "With the adsorbate the slab has little or no gap in r²SCAN+rVV10, so the energy may depend more than usual on the cell, the mesh and the functional."]}, "runs_below": "They are those on the slab with its adsorbate, and any that ran out of memory. The references' had like inputs, and are left out with their warnings. The first steps were stopped after six on purpose, which the DFT code can call a failure.", "run_times": ["search for poses with the learned potential PET-MAD-S 1.6.0 and D3 (121 atoms): 404 s on 16 vCPUs (Intel Xeon).", "r²SCAN+rVV10 first steps from several poses in the DFT code, 5 runs (121 atoms): 1,080 to 1,479 s each on 8 vCPUs (AMD EPYC).", "r²SCAN+rVV10 relaxation (121 atoms): 236 s on 8 vCPUs (AMD EPYC).", "run in the DFT code that needed more memory: 186 s on 8 vCPUs (AMD EPYC).", "r²SCAN+rVV10 forces at displaced structures, for vibrations, in the DFT code (121 atoms): 671 s on 16 vCPUs (AMD EPYC).", "r²SCAN+rVV10 single point, 4 runs (121 atoms): 310 to 572 s each on 8 vCPUs (AMD EPYC).", "rev-vdW-DF2 and RPBE single points (121 atoms): 382 s on 8 vCPUs (AMD EPYC).", "HSE06 single point (121 atoms): 24 s on one H200.", "r²SCAN+rVV10 single point, 4 runs (121 atoms): 379 to 743 s each on 32 vCPUs (AMD EPYC).", "rev-vdW-DF2 single point (121 atoms): 204 s on 32 vCPUs (AMD EPYC).", "RPBE single point (121 atoms): 377 s on 32 vCPUs (AMD EPYC)."]}